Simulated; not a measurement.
{"formula": "SrMnAsF", "space_group": "P4/nmm", "property": "Bader charges", "method": {"name": "r²SCAN, with Bader's analysis of the density", "program": "our DFT code", "known_error": "In our tests on over 100 crystals, our DFT code's and VASP's mean charges of an element differed by 0.01 e in the median, and by about 0.3 e at most, in perchlorates, where our DFT code's match a calculation with all the electrons."}, "notes": ["A Bader charge is not an oxidation state: in a salt it's usually smaller, and in an alloy it also counts how the atoms share the space.", "Our own script averages the atoms' charges, and gives any maximum of the density on a bond between two like atoms of a non-metal or metalloid to those atoms.", "The remaining notes are on the crystal's structure and ground state.", "r²SCAN can choose the wrong magnetic order, or give one to a crystal that really has none."], "caution": "The crystal's structure or ground state is in some doubt; see the notes after the results.", "structure": {"origin_choice": 2, "cell": {"a": 4.129, "c": 9.104}, "sites": [["Sr", "2c", 0.25, 0.25, 0.3485], ["Mn", "2a", 0.75, 0.25, 0], ["As", "2c", 0.25, 0.25, 0.835], ["F", "2b", 0.75, 0.25, 0.5]], "relaxed_in": "r²SCAN", "starting_structure": "a calculated one from the Open Quantum Materials Database"}, "values": {"mean_charges_e": {"Sr": 1.61, "Mn": 0.76, "As": -1.5, "F": -0.87}, "mean_basin_volumes_Å3": {"Sr": 17.6, "Mn": 14.1, "As": 31.6, "F": 14.4}}, "ground_state": {"method": "r²SCAN", "program": "our DFT code", "energy_above_hull_meV_per_atom": 0, "magnetic_order": "antiferromagnetic"}, "notes_on_the_results": {"notes": ["The remaining notes are on the crystal's structure and ground state.", "Without a U, the gap in r²SCAN of a compound with moments on an open d shell can be several times too narrow."]}, "run_times": {"this_property": ["Our DFT code, r²SCAN single point with Bader charges (8 atoms, 256 k-points, spin-polarised): 47 s on 4 vCPUs (AMD EPYC)."]}}